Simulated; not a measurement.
{"formula": "Sc6Fe2In", "space_group": "Immm", "property": "relaxed structure and formation energy", "method": {"name": "r²SCAN", "program": "dft", "known_error": "On magnetic metals in our tests, it missed measured formation enthalpies by 0.08 eV per atom and volumes by 2% on average. Its competing phases and elements may have used any of our builds. Put on one zero, their energies agreed within 0.13 meV per atom in nine of ten, but about one magnetic run in fifty ended in another state."}, "notes": ["A learned potential took the relaxation's first steps, and DFT finished it. No distortion of lower symmetry was looked for, except any that an order of spins or orbitals brings, so the crystal may be unstable against one.", "The hull is built from a list of measured and predicted phases of these elements, in the same method. Most of those were relaxed by a learned potential and then loosely by DFT, which in a few left the potential's cell as it was.", "In our tests the cohesive energies of 22 transition metals missed by 0.4 eV per atom on average, and a compound carries its elements' errors in proportion.", "The states at the Fermi level are averaged over about 0.1 eV.", "A label such as Sc1 counts that element's sites, in the structure's order.", "The formation energy is relative to hcp Sc (ferromagnetic in r²SCAN, unlike the real metal; the moments lower that metal by about 40 meV per Sc atom), ferromagnetic bcc Fe and tetragonal In.", "Our list of phases has no other structure of this formula, so none was compared.", "r²SCAN puts the magnetic metals Cr, Fe and Co too low in energy beside many of their compounds, so one that has been made can seem unstable, most of all where that element is among its competing phases. In our tests, the formation energies of CoSb, Co₂P, Zr₂Co, HfCo₂, FeGe, FeSi and Cr₃Si lay about 0.1 to 0.2 eV per atom above measured ones, but those of Pt's alloys with Cr or Fe (CrPt₃, FePt, FePt₃ and Fe₃Pt) lay about as far below.", "r²SCAN can give a metal moments that are too large, or that the real one lacks, and can choose the wrong order."], "values": {"formation_energy_eV_per_atom": -0.169, "energy_above_hull_meV_per_atom": 56, "cohesive_energy_eV_per_atom": 4.16, "band_gap_eV": 0.0, "states_at_fermi_level_per_eV_per_atom": 0.82, "unenhanced_sommerfeld_coefficient_mJ_per_K2_per_mol_of_atoms": 1.94, "density_g_per_cm3": 4.36, "volume_Å3_per_atom": 21.02, "magnetic_order": "ferromagnetic", "kind_of_order_is_decided_in_this_method": true, "net_moment_μB_per_formula_unit": 1.32, "dimensions_of_bonding": 3, "is_polar": false, "nearest_neighbours_Å": {"Fe–Fe": 2.19, "Sc–Fe": 2.62, "Sc–In": 2.96}, "neighbours": {"Sc1": "2 Fe at 2.68 and 2.90 Å, 2 In at 2.96 and 3.13 Å and 8 Sc at 3.18 to 3.42 Å", "Sc2": "3 Fe (1 at 2.62 and 2 at 2.78 Å), 9 Sc at 3.18 to 3.54 Å and 1 In at 3.18 Å", "Sc3": "3 Fe (2 at 2.78 and 1 at 3.04 Å), 2 In at 3.06 and 3.37 Å and 9 Sc at 3.25 to 3.42 Å", "Fe1": "1 Fe at 2.24 Å, 8 Sc (2 at 2.68, 4 at 2.78 and 2 at 3.04 Å) and 1 In at 3.34 Å", "Fe2": "1 Fe at 2.19 Å and 8 Sc (2 at 2.62, 4 at 2.78 and 2 at 2.90 Å)", "In1": "12 Sc (4 at 3.13, 4 at 3.18 and 4 at 3.37 Å) [icosahedron]", "In2": "8 Sc (4 at 2.96 and 4 at 3.06 Å) and 2 Fe at 3.34 Å"}, "lowest_mixture_of_other_formulas": [{"formula": "Sc3In", "space_group": "P6_3/mmc", "share_of_atoms": 0.444, "formation_energy_eV_per_atom": -0.382, "structure_is_from": "the Materials Project"}, {"formula": "ScFe2", "space_group": "Fd-3m", "share_of_atoms": 0.333, "formation_energy_eV_per_atom": -0.164, "structure_is_from": "the Materials Project"}, {"formula": "Sc", "share_of_atoms": 0.222}], "energy_above_that_mixture_meV_per_atom": 56}, "structure": {"cell": {"a": 8.944, "b": 8.924, "c": 9.482}, "sites": [["Sc", "8l", 0, 0.286, 0.239], ["Sc", "8m", 0.2046, 0, 0.1868], ["Sc", "8n", 0.2856, 0.3106, 0], ["Fe", "4g", 0, 0.1256, 0], ["Fe", "4i", 0, 0, 0.3847], ["In", "2b", 0, 0.5, 0.5], ["In", "2d", 0.5, 0, 0.5]], "relaxed_in": "r²SCAN", "before_relaxation": {"source": "a calculated one from the Alexandria database", "space_group": "Immm", "cell": {"a": 8.802, "b": 8.896, "c": 9.404}, "sites": [["Sc", "8l", 0, 0.2785, 0.2334], ["Sc", "8m", 0.2044, 0, 0.1879], ["Sc", "8n", 0.2885, 0.3062, 0], ["Fe", "4g", 0, 0.1224, 0], ["Fe", "4i", 0, 0, 0.3864], ["In", "2b", 0, 0.5, 0.5], ["In", "2d", 0.5, 0, 0.5]]}}, "notes_on_the_results": {"notes": ["The relaxed crystal is itself among the listed phases, one from Alexandria."]}, "run_times": {"relaxation_and_ground_state": ["The learned potential PET-OMat, first guess at the structure, which DFT may not use (18 atoms): 39 s on 4 vCPUs (AMD EPYC).", "r²SCAN single point, 19 runs: from 17 s (18 atoms, 3×3×3 k-mesh, spin-polarised) to 6.4 min (72 atoms, 36 k-points, spin-polarised, light settings) on 4 vCPUs, summing to 46 min.", "r²SCAN single point, 3 runs (36 atoms, spin-polarised): from 5 s (64 k-points, light settings) to 5 s (128 k-points) on one H100 GPU, summing to 15 s.", "r²SCAN single point, 10 runs (spin-polarised): from 20 s (18 atoms, 108 k-points, light settings) to 4.1 min (72 atoms, 64 k-points) on 16 vCPUs, summing to 13 min.", "r²SCAN relaxation, 2 runs (spin-polarised): 5 s (18 atoms, 108 k-points, 6 steps) and 7 s (36 atoms, 63 k-points, 5 steps) on one H100 GPU.", "r²SCAN relaxation (72 atoms, 36 k-points, spin-polarised, 5 steps): 2.6 min on 16 vCPUs (AMD EPYC).", "r²SCAN single point, 2 runs (18 atoms, spin-polarised, light settings): 42 s (108 k-points) and 44 s (128 k-points) on 16 vCPUs (AMD EPYC).", "r²SCAN single point with band energies (18 atoms, 256 k-points, bands at 102 k-points, spin-polarised): 5 s on one H100 GPU.", "Together these used 7.6 vCPU-hours and 32 s of an H100."]}}